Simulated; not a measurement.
{"formula": "Ta5NbMn4", "space_group": "P4/mmm", "property": "orbital make-up of the electronic states", "method": {"name": "r²SCAN, with Löwdin's projections of the states", "program": "our DFT code", "known_error": "In our tests on 61 crystals, our DFT code and VASP agreed within 0.05 eV on a centre and 1 point on a share nine times in ten, but another choice of orbitals often changes a share by 10 to 60% of itself, and typically moves a centre by 0.1 eV, or by 0.3 for an early metal's d and 0.7 for a metal's p."}, "notes": ["Our DFT code projects the states on free atoms' orbitals, made orthogonal by Löwdin's method, and our own script averages over energy, so counts and shares are approximate.", "A shell's centre is the mean energy of the middle 80% of its filled states, over all its element's atoms, and its marks are the means around their 10% and 90% points. Its count includes its share of the bonds, so a formally empty shell has one too.", "Energies are from the Fermi level, and states are counted down to −12 eV, or −17 for Ta 5d and Nb 4d. A shell may have gaps between its marks, so its centre is a mean and needn't be a level. Weight in a distant band can pull a mark far out, and the centre too.", "Densities of states are of both spins, and are converged to about 5%, except beside narrow peaks and in dips. Those at the Fermi level are averaged over about 0.1 eV, so beside a steep edge they take in its tail.", "The rest of the states lies in shells that aren't named, such as most elements' outer s, or in no orbital, as between the atoms. Most metals' empty p shells aren't projected on, so their neighbours' counts and shares take in part of that weight.", "These states are calculated without spin–orbit coupling, which would split Ta 5d."], "values": {"filled_shells": {"Ta 5d": {"electrons_per_atom": 4.0, "centre_eV": -2.69, "lower_mark_eV": -4.5, "upper_mark_eV": -1.0}, "Nb 4d": {"electrons_per_atom": 4.3, "centre_eV": -2.11, "lower_mark_eV": -4.1, "upper_mark_eV": -0.6}, "Mn 3d": {"electrons_per_atom": 6.0, "centre_eV": -1.93, "lower_mark_eV": -3.7, "upper_mark_eV": -0.9}}, "states_at_the_fermi_level_per_eV_per_atom": 0.39, "mean_states_per_eV_per_atom_in_ranges_from_the_fermi_level": {"−1.5 to 0 eV": 1.08, "−0.3 to 0 eV": 0.43, "0 to 0.3 eV": 0.38, "0 to 1.5 eV": 1.0}, "shares_at_the_fermi_level_percent": {"Ta 5d": 33, "Mn 3d": 28, "Nb 4d": 19, "the rest": 19}, "states_at_the_fermi_level_per_eV_per_atom_of_its_element": {"Ta 5d": 0.26, "Nb 4d": 0.76, "Mn 3d": 0.28}}, "structure": {"cell": {"a": 3.07, "c": 15.849}, "sites": [["Ta", "1a", 0, 0, 0], ["Ta", "2g", 0, 0, 0.1909], ["Ta", "2g", 0, 0, 0.3821], ["Nb", "1d", 0.5, 0.5, 0.5], ["Mn", "2h", 0.5, 0.5, 0.0959], ["Mn", "2h", 0.5, 0.5, 0.2877]], "relaxed_in": "r²SCAN", "starting_structure": "a calculated one from the Alexandria database"}, "ground_state": {"method": "r²SCAN", "program": "our DFT code", "energy_above_hull_meV_per_atom": 35, "magnetic_order": "none"}, "notes_on_the_results": {"notes": ["Within 1.5 eV of the Fermi level the density of states, per eV and atom and averaged over about 0.1 eV, is highest (2.16) at +1.15 eV. Within 1.5 eV of the Fermi level it is lowest (0.36) at +0.15 eV."]}, "run_times": {"this_property": ["Our DFT code, r²SCAN single point with density of states (10 atoms, 432 k-points, 2,205-point k-mesh for the density of states): 21 s on 16 vCPUs (AMD EPYC)."]}}